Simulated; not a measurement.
{"formula": "C14H15N3O5S2", "space_group": "P1", "property": "band gap", "method": {"name": "HSE06, without phonons or spin–orbit coupling, but for the values that name the coupling", "program": "dft", "known_error": ""}, "notes": ["Coordinates of k are in the reciprocal axes of the conventional cell."], "structure": {"cell": {"a": 5.958, "b": 7.772, "c": 17.174, "alpha": 79.88, "beta": 88.14, "gamma": 86.59}, "sites": [["C", "1a", 0, 0, 0], ["C", "1a", 0.032, 0.7479, 0.3899], ["C", "1a", 0.0419, 0.0697, 0.2126], ["C", "1a", 0.0706, 0.3418, 0.9214], ["C", "1a", 0.0911, 0.0124, 0.0793], ["C", "1a", 0.2563, 0.9951, 0.2312], ["C", "1a", 0.3066, 0.9393, 0.0979], ["C", "1a", 0.3885, 0.9301, 0.1736], ["C", "1a", 0.4712, 0.4093, 0.1719], ["C", "1a", 0.4889, 0.2507, 0.6007], ["C", "1a", 0.4768, 0.7715, 0.7115], ["C", "1a", 0.5202, 0.4874, 0.0945], ["C", "1a", 0.5798, 0.2447, 0.5258], ["C", "1a", 0.5848, 0.7805, 0.6384], ["C", "1a", 0.582, 0.838, 0.7698], ["C", "1a", 0.6155, 0.3175, 0.6535], ["C", "1a", 0.6177, 0.4203, 0.2321], ["C", "1a", 0.7166, 0.5758, 0.0773], ["C", "1a", 0.7927, 0.3042, 0.5046], ["C", "1a", 0.7938, 0.8513, 0.6221], ["C", "1a", 0.7885, 0.9136, 0.7551], ["C", "1a", 0.8138, 0.5109, 0.215], ["C", "1a", 0.8287, 0.3782, 0.6343], ["C", "1a", 0.8624, 0.5886, 0.1373], ["C", "1a", 0.894, 0.9188, 0.6811], ["C", "1a", 0.9155, 0.3717, 0.5588], ["C", "1a", 0.9692, 0.5298, 0.2795], ["C", "1a", 0.9599, 0.0794, 0.137], ["H", "1a", 0.0553, 0.9766, 0.6693], ["H", "1a", 0.0794, 0.4206, 0.5416], ["H", "1a", 0.0971, 0.9363, 0.4538], ["H", "1a", 0.1219, 0.5922, 0.2555], ["H", "1a", 0.1046, 0.6043, 0.8786], ["H", "1a", 0.1263, 0.9476, 0.9619], ["H", "1a", 0.2578, 0.54, 0.3898], ["H", "1a", 0.3221, 0.9908, 0.2897], ["H", "1a", 0.3488, 0.709, 0.4308], ["H", "1a", 0.3432, 0.1687, 0.9291], ["H", "1a", 0.3198, 0.3382, 0.1852], ["H", "1a", 0.3253, 0.2025, 0.6184], ["H", "1a", 0.3155, 0.7138, 0.7225], ["H", "1a", 0.399, 0.3882, 0.9082], ["H", "1a", 0.4089, 0.887, 0.0531], ["H", "1a", 0.4066, 0.4788, 0.0475], ["H", "1a", 0.5558, 0.8721, 0.1873], ["H", "1a", 0.5796, 0.3571, 0.2923], ["H", "1a", 0.7539, 0.6354, 0.0168], ["H", "1a", 0.7929, 0.1381, 0.1231], ["H", "1a", 0.8287, 0.9549, 0.4121], ["H", "1a", 0.8649, 0.296, 0.4466], ["H", "1a", 0.8738, 0.8531, 0.5647], ["H", "1a", 0.8671, 0.9664, 0.8011], ["H", "1a", 0.8307, 0.5398, 0.8983], ["H", "1a", 0.9227, 0.4282, 0.6775], ["H", "1a", 0.8614, 0.9118, 0.0065], ["H", "1a", 0.937, 0.1201, 0.2572], ["H", "1a", 1.0137, 0.4051, 0.3173], ["H", "1a", 1.0152, 0.6586, 0.1242], ["O", "1a", 0.2118, 0.8206, 0.8524], ["O", "1a", 0.2802, 0.3055, 0.415], ["O", "1a", 0.2801, 0.0322, 0.5085], ["O", "1a", 0.2839, 0.6596, 0.5909], ["O", "1a", 0.3233, 0.2812, 0.7457], ["O", "1a", 0.53, 0.9423, 0.9062], ["O", "1a", 0.5306, 0.6293, 0.9022], ["O", "1a", 0.575, 0.0823, 0.4053], ["O", "1a", 0.5747, 0.7117, 0.5135], ["O", "1a", 0.6316, 0.3801, 0.7796], ["N", "1a", -0.0015, 0.5056, 0.8968], ["N", "1a", 0.2338, 0.6674, 0.3966], ["N", "1a", 0.2871, 0.2952, 0.9272], ["N", "1a", 0.4733, 0.7126, 0.5768], ["N", "1a", 0.5167, 0.326, 0.7321], ["N", "1a", 0.9833, 0.8907, 0.4197], ["S", "1a", 0.4171, 0.1592, 0.4579], ["S", "1a", 0.4538, 0.8077, 0.8657], ["S", "1a", 0.8186, 0.6757, 0.3389], ["S", "1a", 0.8604, 0.1948, 0.9443]], "relaxed_in": "r²SCAN+rVV10", "starting_structure": "a measured one from the Crystallography Open Database"}, "values": {"band_gap_eV": 2.92, "gap_type": "direct", "valence_top_at": "zone-boundary point k = (0.5, 0, 0)", "conduction_bottom_at": "zone-boundary point k = (0.5, 0, 0)", "least_direct_gap_eV": 2.92, "band_gap_with_spin_orbit_eV": 2.92}, "ground_state": {"method": "r²SCAN+rVV10", "program": "dft", "energy_above_hull_meV_per_atom": 275, "band_gap_eV": 2.12, "magnetic_order": "none"}, "notes_on_the_results": {"notes": ["The valence bands are as high at a point near k = (0.31, −0.11, 0.28), to within 0.01 eV.", "Spin–orbit coupling doesn't change the gap in r²SCAN on this structure, and so is taken not to change HSE06's."]}, "run_times": {"this_property": ["HSE06 single point with band energies (78 atoms, 12 k-points, bands at 7 k-points): 98 s on 32 vCPUs (Intel Xeon).", "r²SCAN single point, 2 runs (78 atoms): 8 s (12 k-points) and 2.1 min (60 k-points) on 16 vCPUs.", "r²SCAN single point with band energies, 2 runs (78 atoms, 12 k-points): 47 s (bands at 68 k-points) and 48 s (bands at 30 k-points) on 16 vCPUs.", "r²SCAN+SOC single point with band energies (78 atoms, 12 k-points, with a search for the band edges over many further k-points): 6.5 min on 16 vCPUs (Intel Xeon).", "Together these used 3.6 vCPU-hours.", "Of these, the runs added for a study of the band edges with spin–orbit coupling (methods run: r²SCAN, r²SCAN+SOC) used 2.8 vCPU-hours.", "A calculation may also rest on runs that weren't added for it."]}}